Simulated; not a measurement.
{"formula": "BaO", "space_group": "P6_3/mmc", "property": "vacancy", "of": {"defect": "O vacancy", "charge": 0}, "method": {"name": "r²SCAN supercell, relaxed in a fixed cell", "program": "dft", "known_error": "In 25 pure metals the vacancy's energy was 0.3 eV from the measured one on average and up to 1.1 eV off, and O's in twelve oxides 0.8 eV and up to 1.9; no alloy or metallic compound was checked, and of magnetic compounds only two oxides, whose O vacancies were 0.3 and 0.9 eV too high."}, "notes": ["It is in a supercell of 72 atoms that repeats every 11.4 Å.", "In the compound the chemical potential of O is at most its element's, and wherever it is lower, the vacancy costs less by as much.", "Only the neutral defect was calculated, though in a crystal with a gap a charged one may cost less.", "The remaining notes are on the crystal's structure and ground state.", "A real form can lie above another if it is made at high pressure or temperature. DFT can also misrank two forms, as r²SCAN puts rutile above anatase, and hcp Co above bcc.", "The gap in r²SCAN is typically 20 to 30% too narrow, by our tests."], "values": {"formation_energy_with_its_atom_put_in_its_element_eV": 6.14, "the_same_with_no_atom_moved_eV": 6.34, "element_as": "O₂ molecules", "change_of_net_moment_muB": 0.0}, "structure": {"cell": {"a": 3.787, "c": 6.616}, "sites": [["Ba", "2c", "1/3", "2/3", 0.25], ["O", "2a", 0, 0, 0]], "relaxed_in": "r²SCAN", "starting_structure": "a calculated one from the Materials Project"}, "ground_state": {"method": "r²SCAN", "program": "dft", "energy_above_hull_meV_per_atom": 15, "magnetic_order": "none"}, "notes_on_the_results": {"notes": ["Relaxing moves the nearest atoms: 6 Ba by 0.09 Å outwards.", "The crystal's gap in r²SCAN is 2.90 eV, and the vacancy leaves 2.0 electrons in levels about 0.3 eV under the conduction band. In so small a cell, the vacancy's energy can lie 0.5 eV from a lone one's.", "A learned potential (PET-OMat) gave DFT its first guess, and found no other low minimum by pushing the atoms around this vacancy.", "The remaining notes are on the crystal's structure and ground state.", "The crystal lies 15 meV per atom above another structure of this formula, a measured one (COD 9008599) in space group Fm-3m."]}, "run_times": {"this_property": ["The learned potential PET-OMat, relaxations of a supercell with a vacancy (71 atoms, 1 defect position): 37 s on 16 vCPUs (AMD EPYC).", "r²SCAN relaxation in a fixed cell, 2 runs (2×2×2 k-mesh): 26 s (72 atoms, 4 steps) and 31 s (71 atoms, 5 steps) on 16 vCPUs (AMD EPYC).", "r²SCAN single point, 4 runs (71 atoms): from 18 s (2×2×2 k-mesh) to 34 s (2×2×2 k-mesh, spin-polarised) on 16 vCPUs (AMD EPYC), summing to 1.9 min.", "r²SCAN single point, 2 runs (4 atoms): 5 s (144 k-points) and 6 s (324 k-points) on 4 vCPUs (AMD EPYC).", "Together these used 55 vCPU-minutes.", "Its runs, timed or not, include those on the perfect crystal, but not any shared ones behind its element's energy."]}}